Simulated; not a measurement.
{"series": "The ions of AsMe₃₋ₙ(NHMe)ₙ, in the gas", "what_changes": "the number of Me ligands that NHMe replaces, n", "about": "These values are gathered from the members' own records, and the series may have further members that aren't given here. A pair of members is compared in the methods that have both. The methods disagree on it if two put it in opposite orders, each by more than any stated margin, and it's otherwise too close to tell if one is within that margin. Signs are counted likewise. A percentage is null where the mean size is within the margin. Agreement between methods doesn't show that they're right.", "quantities": [{"quantity": "the vertical ionisation energy, in eV", "methods_and_checks": ["Single points in PySCF, in a triple-zeta basis with diffuse functions (quadruple zeta for CCSD(T)), on ωB97X-D3(BJ) structures, with a shared spin–orbit shift and, unless the value is vertical, zero-point energy. A member may never have been made. The check that follows covers only the members that are marked as within it. On 58 measured vertical ionisation energies of main-group molecules (all closed-shell, and mostly halides, hydrides and organics), ωB97M-V is off by a mean of 0.14 eV (1.3%), which passes the limit of 3% that was set beforehand, as do its trends."], "members": [{"member": "AsMe3", "note": "It's within the check.", "ωB97M-V": 8.6, "PBE0-D3(BJ)": 8.52, "r²SCAN-D4": 8.51, "B2GP-PLYP-D3(BJ)": 8.58, "CCSD(T)": 8.67}, {"member": "AsMe2(NHMe)", "ωB97M-V": 8.57, "PBE0-D3(BJ)": 8.38, "r²SCAN-D4": 8.26, "B2GP-PLYP-D3(BJ)": 8.61, "CCSD(T)": 8.7}, {"member": "As(NHMe)3", "ωB97M-V": 8.18, "PBE0-D3(BJ)": 7.9, "r²SCAN-D4": 7.66, "B2GP-PLYP-D3(BJ)": 8.18, "CCSD(T)": 8.26}], "agreement": {"margin": 0.05, "all methods": {"on_each_member's_sign": {"agree": 3, "disagree": 0}, "on_each_pair's_order": {"agree": 2, "disagree": 0, "too_close_to_tell": 1}}, "PBE0-D3(BJ) against ωB97M-V": {"on_each_member's_sign": {"agree": 3, "disagree": 0}, "on_each_pair's_order": {"agree": 2, "disagree": 0, "too_close_to_tell": 1}, "mean_difference": -0.183, "mean_absolute_difference_as_percent_of_the_mean_size": 2.2, "mean_absolute_difference_in_changes_between_members_as_percent_of_their_mean_size": 47.6}, "r²SCAN-D4 against ωB97M-V": {"on_each_member's_sign": {"agree": 3, "disagree": 0}, "on_each_pair's_order": {"agree": 2, "disagree": 0, "too_close_to_tell": 1}, "mean_difference": -0.307, "mean_absolute_difference_as_percent_of_the_mean_size": 3.6, "mean_absolute_difference_in_changes_between_members_as_percent_of_their_mean_size": 102.4}, "B2GP-PLYP-D3(BJ) against ωB97M-V": {"on_each_member's_sign": {"agree": 3, "disagree": 0}, "on_each_pair's_order": {"agree": 2, "disagree": 0, "too_close_to_tell": 1}, "mean_difference": 0.00667, "mean_absolute_difference_as_percent_of_the_mean_size": 0.2, "mean_absolute_difference_in_changes_between_members_as_percent_of_their_mean_size": 14.3}, "CCSD(T) against ωB97M-V": {"on_each_member's_sign": {"agree": 3, "disagree": 0}, "on_each_pair's_order": {"agree": 2, "disagree": 0, "too_close_to_tell": 1}, "mean_difference": 0.0933, "mean_absolute_difference_as_percent_of_the_mean_size": 1.1, "mean_absolute_difference_in_changes_between_members_as_percent_of_their_mean_size": 14.3}}}, {"quantity": "the adiabatic ionisation energy, in eV", "methods_and_checks": ["Single points in PySCF, in a triple-zeta basis with diffuse functions (quadruple zeta for CCSD(T)), on ωB97X-D3(BJ) structures, with a shared spin–orbit shift and, unless the value is vertical, zero-point energy. A member may never have been made. Each ion has the lowest form that any start reached. Other isomers weren't searched for, and may lie lower. The check that follows covers only the members that are marked as within it. On 34 measured adiabatic ionisation energies of main-group molecules (mostly small hydrides, halides and alkyls, and none of Ga, In, Sn or Zn), ωB97M-V is off by a mean of 0.16 eV (1.6%), which passes the limit of 3% that was set beforehand, as do its trends."], "members": [{"member": "AsMe3", "note": "It's within the check.", "ωB97M-V": 7.96, "PBE0-D3(BJ)": 7.84, "r²SCAN-D4": 7.86, "B2GP-PLYP-D3(BJ)": 7.92, "CCSD(T)": 8.02}, {"member": "AsMe2(NHMe)", "ωB97M-V": 7.57, "PBE0-D3(BJ)": 7.39, "r²SCAN-D4": 7.33, "B2GP-PLYP-D3(BJ)": 7.49, "CCSD(T)": 7.63}, {"member": "As(NHMe)3", "ωB97M-V": 7.64, "PBE0-D3(BJ)": 7.38, "r²SCAN-D4": 7.26, "B2GP-PLYP-D3(BJ)": 7.52, "CCSD(T)": 7.67}], "agreement": {"margin": 0.05, "all methods": {"on_each_member's_sign": {"agree": 3, "disagree": 0}, "on_each_pair's_order": {"agree": 2, "disagree": 1}}, "PBE0-D3(BJ) against ωB97M-V": {"on_each_member's_sign": {"agree": 3, "disagree": 0}, "on_each_pair's_order": {"agree": 2, "disagree": 0, "too_close_to_tell": 1}, "mean_difference": -0.187, "mean_absolute_difference_as_percent_of_the_mean_size": 2.4, "mean_absolute_difference_in_changes_between_members_as_percent_of_their_mean_size": 35.9}, "r²SCAN-D4 against ωB97M-V": {"on_each_member's_sign": {"agree": 3, "disagree": 0}, "on_each_pair's_order": {"agree": 2, "disagree": 1}, "mean_difference": -0.24, "mean_absolute_difference_as_percent_of_the_mean_size": 3.1, "mean_absolute_difference_in_changes_between_members_as_percent_of_their_mean_size": 71.8}, "B2GP-PLYP-D3(BJ) against ωB97M-V": {"on_each_member's_sign": {"agree": 3, "disagree": 0}, "on_each_pair's_order": {"agree": 2, "disagree": 0, "too_close_to_tell": 1}, "mean_difference": -0.08, "mean_absolute_difference_as_percent_of_the_mean_size": 1.0, "mean_absolute_difference_in_changes_between_members_as_percent_of_their_mean_size": 20.5}, "CCSD(T) against ωB97M-V": {"on_each_member's_sign": {"agree": 3, "disagree": 0}, "on_each_pair's_order": {"agree": 2, "disagree": 0, "too_close_to_tell": 1}, "mean_difference": 0.05, "mean_absolute_difference_as_percent_of_the_mean_size": 0.6, "mean_absolute_difference_in_changes_between_members_as_percent_of_their_mean_size": 7.7}}}, {"quantity": "the peak of the total cross section for ionisation by electrons, in Å²", "methods_and_checks": ["The binary-encounter-Bethe (BEB) model, on PySCF's Hartree–Fock orbitals with its threshold moved to DFT's ionisation energy, or on G₀W₀'s levels from ωB97X-D3(BJ). Both have core potentials beyond Ne. On 13 measured peak cross sections of main-group molecules (etchants, CO2 and halides of Si, Ga, Ge and Sn), BEB on Hartree–Fock's levels is off by a mean of 1.54 Å² (20.6%), and it misses the limits that were set beforehand (20% in values, 50% in their differences, and 85% of those with the right sign). On those 13, BEB on G₀W₀'s levels is off by 22.7%, and misses the limits too. On 7 more (alcohols, oxides of nitrogen and C2H2), which are too few to judge, the two are off by 12.5% and 20.6%, or 16.1% and 19.5% with a rough value for SiMe4."], "members": [{"member": "AsMe3", "BEB on Hartree–Fock's levels": 13.0, "BEB on G₀W₀'s levels": 14.2}, {"member": "AsMe2(NHMe)", "BEB on Hartree–Fock's levels": 15.2, "BEB on G₀W₀'s levels": 16.6}, {"member": "As(NHMe)3", "BEB on Hartree–Fock's levels": 19.0, "BEB on G₀W₀'s levels": 21.5}], "agreement": {"BEB on G₀W₀'s levels against BEB on Hartree–Fock's levels": {"on_each_member's_sign": {"agree": 3, "disagree": 0}, "on_each_pair's_order": {"agree": 3, "disagree": 0}, "mean_difference": 1.7, "mean_absolute_difference_as_percent_of_the_mean_size": 10.8, "mean_absolute_difference_in_changes_between_members_as_percent_of_their_mean_size": 21.7}}}, {"quantity": "the mean static electronic polarisability, in Å³", "methods_and_checks": ["ωB97M-V without its VV10 term, in PySCF, with all electrons in x2c-TZVPPall and diffuse functions. The polarisability is the electronic part alone, from the dipole in small static fields. The check that follows covers only the members that are marked as within it. On 16 measured polarisabilities (of hydrides, halides, three metallocenes and OsO4), ωB97M-V is off by a mean of 0.31 Å³ (3.6%), which passes the limit of 6% that was set beforehand, as do its trends."], "members": [{"member": "AsMe3", "ωB97M-V": 11.0}, {"member": "AsMe2(NHMe)", "ωB97M-V": 12.0}, {"member": "As(NHMe)3", "ωB97M-V": 14.5}]}]}